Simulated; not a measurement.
{"formula": "GeV4Se8", "space_group": "I-4m2", "property": "pair of antisites", "of": {"defect": "Ge and V on each other's sites", "charge": 0}, "method": {"name": "r²SCAN supercell, relaxed in a fixed cell", "program": "dft", "known_error": "It wasn't checked against measurement; in our tests larger cells changed it by up to 0.52 eV, and may change it by more where the two atoms aren't neighbours or leave their sites."}, "notes": ["Two nearby atoms of unlike elements, from among Ge and V, were exchanged in a ferromagnetic supercell of 52 atoms that repeats every 10.5 Å, and all atoms were relaxed in the fixed cell.", "The remaining notes are on the crystal's structure and ground state.", "Without a U, r²SCAN can turn an insulating sulfide or selenide with moments into a metal, as r²SCAN did GaV₄S₈ in our tests, though most such metals had no gap in HSE06 either.", "r²SCAN can give a metal moments that are too large, or that the real one lacks, and can choose the wrong order."], "structure": {"cell": {"a": 7.421, "c": 10.172}, "sites": [["Ge", "2a", 0, 0, 0], ["V", "8i", 0.2261, 0, 0.3982], ["Se", "8i", 0.244, 0, 0.6343], ["Se", "8i", 0.2742, 0, 0.1343]], "relaxed_in": "r²SCAN", "starting_structure": "a calculated one from the Materials Project"}, "values": {"energy_to_exchange_two_nearby_atoms_eV": 1.09}, "ground_state": {"method": "r²SCAN", "program": "dft", "energy_above_hull_meV_per_atom": 0, "magnetic_order": "ferromagnetic"}, "notes_on_the_results": {"notes": ["The cheapest pair is Ge–V (4.36 Å), whose exchange takes 1.09 eV.", "The mean distance to the atoms that were nearest to each site goes from 2.45 to 2.45 Å with V on Ge's site (4 Se) and from 2.54 to 2.62 Å with Ge on V's site (5 Se, which end at 2.49 to 2.82 Å).", "The exchanged atoms' moments: V +1.9 μB, against +1.8 on its own site. Each is counted in a sphere whose size follows the atom's shortest bond, so part of a change can come from that. It changes the crystal's net moment by −1.40 μB.", "A learned potential (PET-OMat) gave DFT its first guesses, and found no other low minimum by pushing the atoms around this pair, leaving aside any in which it goes back. Also relaxed: Ge–V (4.38 Å), at the same energy.", "The remaining notes are on the crystal's structure and ground state.", "The crystal's relaxation began in space group F-43m with 13 atoms in the primitive cell, and didn't keep that symmetry."]}, "run_times": {"this_property": ["The learned potential PET-OMat, relaxations of a supercell with an antisite pair (52 atoms, 2 defect positions): 23 s on 16 vCPUs (AMD EPYC).", "r²SCAN relaxation in a fixed cell, 3 runs (52 atoms, 16 k-points, spin-polarised): from 2.0 min to 2.7 min (both of those: 6 steps) on 16 vCPUs (AMD EPYC), summing to 7.2 min.", "r²SCAN single point, 6 runs (spin-polarised): from 26 s (13 atoms, 588 k-points) to 8.0 min (52 atoms, 147 k-points) on 16 vCPUs (AMD EPYC), summing to 23 min.", "r²SCAN single point (13 atoms, 4×4×4 k-mesh, spin-polarised): 28 s on 4 vCPUs (AMD EPYC).", "Together these used 8.1 vCPU-hours.", "Its runs, timed or not, include those on the perfect crystal."]}}